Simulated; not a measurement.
{"formula": "Ag3VSe3S", "space_group": "R3m", "property": "Pockels effect", "method": {"name": "r²SCAN perturbation theory for χ⁽²⁾, the Raman tensors and the Born charges, and r²SCAN+rVV10 finite displacements for the vibrations at Γ, in a clamped cell at 0 K and at low optical frequency", "program": "The DFT code, with our own scripts for combining those by Veithen, Gonze and Ghosez's formula", "known_error": "In our tests on three crystals whose gaps in r²SCAN are under 1.5 eV, CdSe's r was 0.9 times the measured one, GaAs's 1.4 times, and CuCl's had the wrong sign."}, "notes": ["r is in Voigt's notation, with x along a and z along c. Symmetry gives the entries that aren't listed, and all change sign in the inverted crystal.", "Each largest value is over all polarisations of the light and directions of the field. The field's sense, which isn't given, is the one that makes r positive, and its parts' signs follow that.", "A field E changes the refractive index n by −n³rE/2.", "A direction in square brackets is a lattice vector's.", "The remaining notes are on the crystal's structure and ground state.", "r²SCAN+rVV10 puts Cu's and Ag's filled d levels too high, so such a compound's gap is typically 0.6 to 1.1 eV too narrow, and can close."], "values": {"largest_r_pm_per_V": 1.22, "largest_n3r_pm_per_V": 18.4, "largest_n3r_over_the_permittivity_along_the_field_pm_per_V": 2.73, "of_the_largest_r": {"light_polarised": "along [1 −1 1]", "field": "at θ = 36° from z and φ = −30° from x", "electrons_part_pm_per_V": 1.14, "ions_part_pm_per_V": 0.08, "clamped_permittivity_along_the_field": 6.77, "vibrations_that_give_most": [{"frequency_cm-1": 126, "part_pm_per_V": 0.28, "kinetic_energy": "50% on Ag, 33% on Se and 16% on V"}, {"frequency_cm-1": 396, "part_pm_per_V": -0.26, "kinetic_energy": "53% on S and 46% on V"}, {"frequency_cm-1": 314, "part_pm_per_V": -0.2, "kinetic_energy": "61% on V, 25% on S and 12% on Se"}]}, "r_pm_per_V": {"r13": 1.01, "r33": 0.95, "r51": 0.62, "r22": 0.19}, "electrons_parts_pm_per_V": {"r13": 0.73, "r33": 1.13, "r51": 0.7, "r22": 0.1}, "ions_parts_pm_per_V": {"r13": 0.28, "r33": -0.18, "r51": -0.08, "r22": 0.1}, "refractive_indices_for_light_polarised": {"across c": 2.45, "along c": 2.503}}, "structure": {"cell": {"a": 8.378, "c": 10.852}, "sites": [["Ag", "9b", 0.1674, 0.8326, 0], ["V", "3a", 0, 0, 0.1655], ["Se", "9b", 0.1562, 0.8438, 0.2374], ["S", "3a", 0, 0, 0.9614]], "relaxed_in": "r²SCAN+rVV10", "starting_structure": "a calculated one from the Open Quantum Materials Database"}, "ground_state": {"method": "r²SCAN+rVV10", "program": "dft", "energy_above_hull_meV_per_atom": 92, "magnetic_order": "none"}, "notes_on_the_results": {"notes": ["The electrons' response keeps r²SCAN's own gap, which is about 0.8 eV on its k-mesh, though a mesh can miss the band edges. The cell is clamped, as above its acoustic resonances, so the part that a piezoelectric strain adds is left out.", "The product n³r is largest for about the same light and field as r.", "The ratio of n³r to the clamped permittivity along the field is largest for about the same light and field as r."]}, "run_times": {"this_property": ["r²SCAN DFPT Raman tensors and χ⁽²⁾ with their ground state (8 atoms, 4×4×4 k-mesh, 5×5×5 k-mesh for the density and further k-points of its own for the field's response): 70 s on 16 vCPUs (AMD EPYC).", "r²SCAN+rVV10 finite-difference Γ-point phonons with their ground state (8 atoms, 108 k-points): 1.9 min on 16 vCPUs (Intel Xeon).", "r²SCAN DFPT permittivity and Born charges with their ground state (8 atoms, 108 k-points, further k-points of its own for the field's response): 18 s on 16 vCPUs (AMD EPYC).", "Together these used 54 vCPU-minutes."]}}